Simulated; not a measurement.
{"guest": "S", "face": "CoAl(110)", "about": "S in place of Al, from the face inwards. That bears on whether it gathers at the face of a growing film of CoAl, or is buried in it. The face was cut from the crystal with a = 2.84 Å, with Al and Co outermost. It's the face that NiAl and RhAl have lowest in rev-vdW-DF2, and its surface energy is 5% above that of CoAl's own lowest, (210), at the middle of the film's range of chemical potentials. In r²SCAN+rVV10 a thinner clean slab has a lower magnetic state, which isn't used.", "method": "Plane-wave PAW DFT in VASP 6.6.1, with its usual datasets at 450 eV. rev-vdW-DF2 made the structures, from the proposals of the learned potential PET-MAD. RPBE, BEEF-vdW and r²SCAN+rVV10 are single points on those, with all lengths scaled to each one's own lattice. The face is an ideal one, in a small cell with no other defect, and energies are electronic unless they say otherwise. The slab is Al36Co36, 10.1 Å thick with its lowest 24 atoms held, in a cell of 0.68 nm² by 23.5 Å. Its k-mesh is 3×3 for structures and 4×4 shifted for energies, which are extrapolated from a Gaussian smearing of 0.2 eV, and have a dipole correction. The slab's runs have no spin, and each state was tested for a magnet from one start in rev-vdW-DF2. Against rev-vdW-DF2's, lengths are +1.3% in RPBE, +0.7% in BEEF-vdW, -0.7% in r²SCAN+rVV10. The guest is counted from H2S less H2, in the gas, and the atom that it replaces from solid Al, which needn't be in equilibrium with this compound.", "search": "One Al atom was replaced in each of 3 of its planes. At each site, PET-MAD relaxed 32 starts up to 1.5 Å off the site, and DFT the lowest one or two that stayed within 2.4 Å of it and left the other atoms on theirs. Any structure in which whole planes of the film had slid was set aside, even if lower, since these values are for the unfaulted film. The guest may be lower between the atoms, on top of the face, or where a neighbour has filled the site, none of which is sought here, and nor is any barrier.", "known_errors": ["Our check against measurements, mostly quoted ones, had only lone atoms in pure metals, with no halogen and only two on a lattice site. It added the interstitials' zero-point energies. For the deepest H's energy against the enthalpy of solution in the bulk, in 14 cases (H), rev-vdW-DF2 was off by a mean 0.11 eV (24% of their mean size), and by 21% in the changes between them, which met our mark. The first figure is 42% in RPBE, 52% in BEEF-vdW and 23% in r²SCAN+rVV10. For the face's state against the deepest, beside the enthalpy of segregation, in 15 cases (C, S, Si and H), rev-vdW-DF2 was off by a mean 0.29 eV (23% of their mean size), and by 56% in the changes between them, which missed our mark. The first figure is 25% in RPBE, 25% in BEEF-vdW and 30% in r²SCAN+rVV10. Those on a lattice site were off by 0.70 eV (50%) and 0.75 eV (79%), against measurements that we had marked beforehand as weak.", "In random samples, the differences between a case's states and tops moved by a mean 0.01 eV (1% of their mean size) and at most 0.10 eV, in 174 cases, with two more k-points each way in rev-vdW-DF2. Lone atoms' formation energies then moved by a mean 0.01 eV (1% of their mean size) and at most 0.14 eV, in 171 cases. The Bader charges' grid wasn't tested.", "Our DFT code, a second code with its own datasets, differed on the energies between states and tops by a mean 0.02 eV (1% of their mean size) and at most 0.14 eV, in 122 cases, and in r²SCAN+rVV10 by a mean 0.02 eV (1% of their mean size) and at most 0.15 eV, in 122 cases. It didn't repeat the formation energies.", "On lattice sites, a larger slab moved those differences in rev-vdW-DF2 by a mean 0.11 eV (13% of their mean size) and at most 0.53 eV, in 18 cases, and the formation energies by a mean 0.09 eV (5% of their mean size) and at most 0.59 eV, in 20 cases.", "Between the atoms, a larger slab moved those differences in rev-vdW-DF2 by a mean 0.08 eV (4% of their mean size) and at most 0.37 eV, in 9 cases, and the formation energies by a mean 0.05 eV (4% of their mean size) and at most 0.20 eV, in 9 cases.", "With three times the starts, on the same potential, 1 of 119 states and 1 of 15 tops were new or over 0.05 eV lower."], "sites": [{"site_under_the_outermost_atoms_Å": 0.0, "the_guest_lies": "in the site", "formation_energy_eV": {"rev-vdW-DF2": 0.1, "RPBE": 0.71, "BEEF-vdW": 0.41, "r²SCAN+rVV10": 0.29, "range": "0.61 eV, 162% of their mean size", "signs": "agree"}, "energy_over_that_at_4.1_Å_eV": {"rev-vdW-DF2": -2.07, "RPBE": -2.15, "BEEF-vdW": -2.22, "r²SCAN+rVV10": -2.53, "range": "0.46 eV, 21% of their mean size", "signs": "agree"}, "in_rev-vdW-DF2": {"move_off_the_site_Å": 0.12, "height_over_the_clean_face's_outermost_atoms_Å": -0.12, "nearest_neighbours_Å": {"Co": [2.32, 2.32, 2.32, 2.32, 2.39, 2.39]}, "bader_charge_e": -0.71, "largest_move_of_a_film_atom_Å": 0.15, "it_and_its_neighbours_Å": "S 0.00 0.00 -0.12; Co -2.24 0.59 -0.23; Co 2.24 -0.59 -0.23; Co 1.37 1.87 -0.22; Co -1.37 -1.87 -0.22; Co -0.45 1.28 -2.09; Co 0.45 -1.28 -2.09"}}, {"site_under_the_outermost_atoms_Å": 2.1, "the_guest_lies": "in the site", "formation_energy_eV": {"rev-vdW-DF2": 1.36, "RPBE": 2.13, "BEEF-vdW": 1.87, "r²SCAN+rVV10": 1.86, "range": "0.77 eV, 43% of their mean size", "signs": "agree"}, "energy_over_that_at_4.1_Å_eV": {"rev-vdW-DF2": -0.8, "RPBE": -0.73, "BEEF-vdW": -0.76, "r²SCAN+rVV10": -0.96, "range": "0.23 eV, 28% of their mean size", "signs": "agree"}, "in_rev-vdW-DF2": {"move_off_the_site_Å": 0.03, "height_over_the_clean_face's_outermost_atoms_Å": -2.09, "nearest_neighbours_Å": {"Co": [2.18, 2.18, 2.35, 2.35, 2.35, 2.35, 2.39, 2.39]}, "bader_charge_e": -0.66, "largest_move_of_a_film_atom_Å": 0.18, "it_and_its_neighbours_Å": "S 0.00 0.00 -2.09; Co 0.44 -1.24 -0.35; Co -0.44 1.24 -0.35; Co -2.26 0.63 -2.16; Co 2.27 -0.63 -2.16; Co -1.37 -1.91 -2.16; Co 1.37 1.91 -2.16; Co -0.45 1.27 -4.06; Co 0.45 -1.27 -4.06"}}, {"site_under_the_outermost_atoms_Å": 4.1, "the_guest_lies": "in the site", "formation_energy_eV": {"rev-vdW-DF2": 2.17, "RPBE": 2.86, "BEEF-vdW": 2.63, "r²SCAN+rVV10": 2.82, "range": "0.69 eV, 26% of their mean size", "signs": "agree"}, "in_rev-vdW-DF2": {"move_off_the_site_Å": 0.0, "height_over_the_clean_face's_outermost_atoms_Å": -4.13, "nearest_neighbours_Å": {"Co": [2.27, 2.27, 2.34, 2.34, 2.35, 2.35, 2.36, 2.36]}, "bader_charge_e": -0.7, "largest_move_of_a_film_atom_Å": 0.17, "it_and_its_neighbours_Å": "S 0.00 0.00 -4.13; Co 0.44 -1.25 -2.29; Co -0.44 1.25 -2.29; Co -0.45 1.27 -6.04; Co 0.45 -1.27 -6.04; Co 1.36 1.92 -4.15; Co -1.36 -1.92 -4.15; Co -2.27 0.63 -4.15; Co 2.27 -0.63 -4.15"}}], "run_times": ["rev-vdW-DF2 single points on a crystal at several volumes in VASP, 2 runs (1 to 2 atoms): 338 to 364 s each on 16 vCPUs (AMD EPYC).", "RPBE single points on a crystal at several volumes in VASP, 2 runs (1 to 2 atoms): 19 to 24 s each on 16 vCPUs (AMD EPYC).", "BEEF-vdW single points on a crystal at several volumes in VASP, 2 runs (1 to 2 atoms): 347 to 388 s each on 16 vCPUs (AMD EPYC).", "r²SCAN+rVV10 single points on a crystal at several volumes in VASP, 2 runs (1 to 2 atoms): 83 to 100 s each on 16 vCPUs (AMD EPYC).", "a search with the learned potential PET-MAD, 4 runs (72 atoms): 45 to 66 s each on 16 vCPUs (AMD EPYC, Intel Xeon).", "rev-vdW-DF2 relaxation of a slab in VASP, with the learned potential PET-MAD choosing the steps, 5 runs (72 atoms): 583 to 1,034 s each on 16 vCPUs (AMD EPYC, Intel Xeon).", "rev-vdW-DF2 single point on a slab in VASP, with Bader's charges by critic2, 4 runs (72 atoms): 549 to 681 s each on 16 vCPUs (AMD EPYC, Intel Xeon).", "RPBE, BEEF-vdW and r²SCAN+rVV10 single points on a slab in VASP, 4 runs (72 atoms): 1,949 to 3,692 s each on 16 vCPUs (AMD EPYC, Intel Xeon).", "rev-vdW-DF2 test for spin in VASP, 4 runs (72 atoms): 2,620 to 9,741 s each on 16 vCPUs (AMD EPYC, Intel Xeon).", "rev-vdW-DF2 relaxation of a molecule, and its single points in four functionals, in VASP, 2 runs (2 to 3 atoms): 132 to 206 s each on 16 vCPUs (AMD EPYC)."]}